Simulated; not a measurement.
{"formula": "Nb6CoAs2", "space_group": "P-62m", "property": "electric field gradients and quadrupole couplings", "method": {"name": "r²SCAN", "program": "dft", "known_error": "In our tests on 74 crystals, 83 quadrupole couplings of various elements lay typically 10% from the measured ones, and within 25% four times in five, though small ones can be far off."}, "notes": ["The gradients are for atoms at rest. Vzz is the tensor's principal value of largest size. A coupling is the size of eQVzz/h, for the isotope's tabulated quadrupole moment Q (Stone, IAEA, INDC(NDS)-0833, 2021). A site's number counts its element's sites in the structure's order.", "The remaining notes are on the crystal's structure and ground state.", "r²SCAN puts the magnetic metals Cr, Fe and Co too low in energy beside many of their compounds, so one that has been made can seem unstable, most of all where that element is among its competing phases."], "caution": "Some of these results are doubtful; see the notes after them.", "structure": {"cell": {"a": 7.039, "c": 3.468}, "sites": [["Nb", "3f", 0.4111, 0, 0], ["Nb", "3g", 0.7529, 0, 0.5], ["Co", "1a", 0, 0, 0], ["As", "2d", "1/3", "2/3", 0.5]], "relaxed_in": "r²SCAN", "starting_structure": "a calculated one from the Alexandria database"}, "values": {"sites": {"Nb1": {"Vzz_1e21_V_per_m2": -8.95, "asymmetry": 0.81, "isotope": "93Nb", "quadrupole_coupling_size_MHz": 69.2, "highest_NQR_line_MHz": 10.9}, "Nb2": {"Vzz_1e21_V_per_m2": 4.19, "asymmetry": 0.12, "isotope": "93Nb", "quadrupole_coupling_size_MHz": 32.4, "highest_NQR_line_MHz": 5.4}, "Co": {"Vzz_1e21_V_per_m2": -2.32, "asymmetry": 0.0, "isotope": "59Co", "quadrupole_coupling_size_MHz": 23.5, "highest_NQR_line_MHz": 5.04}, "As": {"Vzz_1e21_V_per_m2": 1.42, "asymmetry": 0.0, "Vzz_axis": "along c", "isotope": "75As", "quadrupole_coupling_size_MHz": 10.7, "highest_NQR_line_MHz": 5.34}}}, "ground_state": {"method": "r²SCAN", "program": "dft", "energy_above_hull_meV_per_atom": 48, "magnetic_order": "none"}, "notes_on_the_results": {"notes": ["By Löwdin's projections, As's p orbital along the axis of Vzz holds 1.21 electrons, and the two across it 1.23 each on average. These counts move charge from anions to cations, so they compare only between sites with like neighbours, and to about 0.03 electron. In our tests an imbalance of under 0.2 electron followed the gradient poorly.", "At Nb1, Nb2 and Co, a coarser mesh of k-points may change the gradient by up to a quarter, or by 0.04 × 10²¹ V/m² where it is small.", "Where the asymmetry is near 1, Vzz's sign and axis say little."]}, "run_times": {"this_property": ["r²SCAN single point with electric field gradients (9 atoms, 3,456 k-points): 24 s on 16 vCPUs (AMD EPYC).", "r²SCAN single point with electric field gradients (9 atoms, 1,458 k-points): 39 s on 4 vCPUs (AMD EPYC).", "r²SCAN single point (9 atoms, 686 k-points): 27 s on 4 vCPUs (AMD EPYC).", "Together these used 11 vCPU-minutes."]}}